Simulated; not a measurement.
{"material": "Zr₅Te₄ on β-Ga₂O₃(001)", "family": "contacts to zinc oxide and gallium oxide", "design": {"semiconductor": "beta-Ga2O3", "face": "(001)", "contact": "Zr5Te4"}, "name": "Zr₅Te₄ on β-Ga₂O₃(001)", "semiconductor": "beta-Ga2O3", "semiconductor_face": "(001)", "contact": "Zr5Te4", "contact_structure": "relaxed from COD 8101423", "contact_space_group": "I4/m", "spin": "none, so any magnetic order is left out", "terminating_element": null, "segregated_element": null, "method": "Periodic cells of alternating semiconductor and contact, each with two interfaces and its own orientation of the contact, which takes the strain. The learned potential PET-MAD chose each cell's endings and arrangement. The DFT code then relaxed all but the semiconductor's middle in r²SCAN (PAW, 480 eV). A barrier joins r²SCAN's Fermi level to the bulk's HSE06 band edges through the electrostatic potential in that middle. It and the interface energy are means of the cell's two interfaces. The interface energy is against the bulk semiconductor and the strained contact, whose strain energy is the learned potential's, at the chemical potentials given, which are in the middle of any range that is left free, and against the pure element for any added atoms. That with no reservoir has each cell at the potentials that favour it least, of those that the two crystals allow. A relaxation has settled once its forces are under 0.12 eV/Å and the next step promises under 0.03 eV, or once they are under 0.35 eV/Å and two steps have gained under 0.03 eV.", "check_against_measurements": {"summary": "This method failed its comparison with measurements on such contacts. Against published electron barriers of 28 contacts on ZnO and β-Ga₂O₃, it was 0.57 eV off (root mean square), and 0.28 eV too low on average. The difference between two contacts was 0.75 eV off, which is worse than the 0.25 eV of predicting none, as it makes barriers vary with the metal far more than measured ones do. Compounds and interface energies are unchecked. That comparison came before the search was made to favour stoichiometric faces, and a rerun of most of its cases was still worse than predicting none. The calculated gaps of ZnO and β-Ga₂O₃ are only 2.50 and 4.19 eV, against a measured 3.35 (as quoted in Allen's thesis, University of Canterbury, 2008) and 4.88 (as quoted by Mock et al., Physical Review B 96, 245205, 2017), so hole barriers are probably too low. So these values are this method's, and aren't known to be a real contact's.", "properties": {}}, "notes": ["every interface is clean and at 0 K; the search lets the outer 3 to 4 Å of each crystal mix, which for a reactive metal can take up most or all of the contact, as that may be only 11 Å thick", "the search is short and can miss the lowest arrangement, and the barriers have no image lowering or band bending", "the k-mesh is shifted to leave out the zone's centre, so states at a band's very edge aren't sampled; a negative barrier means that the Fermi level lies in the band, and its size is rough", "in choosing the cells, any more or less O than a stoichiometric face has was priced at whichever end of the semiconductor's range of chemical potentials favours it least"], "caution": "Some of these results are doubtful; see the notes after them.", "electron_barrier_eV": -0.11, "hole_barrier_eV": 4.3, "hse06_band_gap_eV": 4.19, "interface_energy_J_per_m2": -2.48, "interface_energy_with_no_reservoir_J_per_m2": -0.68, "values_are": "means over the cells", "cells_without_a_result": 0, "barrier_standard_error_eV": 0.19, "barrier_standard_error_is": "from the 0.27 eV by which such a contact's cells usually scatter", "chemical_potentials_against_the_elements_eV": {"Ga": -2.61, "O": -1.74, "Zr": -0.87, "Te": -1.09}, "cells": [{"contact_face": "(110)", "contact_strains_percent": [-0.8, -5.6], "area_angstrom2": 55.9, "formula": "Ga48O80Te16Zr20", "electron_barrier_eV": -0.03, "hole_barrier_eV": 4.22, "interface_energy_J_per_m2": -2.72, "rough_electron_barriers_at_the_semiconductors_upper_and_lower_faces_from_the_field_in_its_middle_eV": [-0.18, 0.12], "k_mesh": [4, 4, 1], "largest_force_eV_per_angstrom": 0.067, "relaxation_settled": true, "thickest_mixed_layer_angstrom": 1.2, "contact_atoms": 36, "contact_atoms_over_3.6_angstrom_from_the_semiconductors": 18, "structure_from_the_learned_potential": {"lattice_angstrom": [[4.557, 6.128, 0.0], [-4.557, 6.128, 0.0], [-0.945, 0.446, 41.24]], "species": ["Te", "Te", "Zr", "Zr", "Te", "Te", "O", "O", "Zr", "Zr", "Zr", "O", "O", "O", "O", "O", "Ga", "Ga", "Ga", "O", "O", "O", "Ga", "Ga", "Ga", "O", "O", "O", "O", "O", "O", "Ga", "Ga", "Ga", "O", "O", "O", "Ga", "Ga", "Ga", "O", "O", "O", "O", "O", "O", "Ga", "Ga", "Ga", "O", "O", "O", "Ga", "Ga", "Ga", "O", "O", "O", "O", "O", "O", "Ga", "Ga", "Ga", "O", "O", "O", "Ga", "Ga", "Ga", "O", "O", "O", "O", "O", "O", "Ga", "Ga", "Ga", "O", "O", "O", "Ga", "Ga", "Ga", "O", "O", "O", "O", "O", "O", "Ga", "Ga", "Ga", "O", "O", "O", "Ga", "Ga", "Ga", "O", "O", "O", "O", "O", "O", "Ga", "Ga", "Ga", "O", "O", "O", "Ga", "Ga", "Ga", "O", "O", "O", "O", "O", "O", "Ga", "Ga", "Ga", "O", "O", "Ga", "Ga", "O", "Ga", "O", "O", "O", "O", "O", "O", "Zr", "Zr", "Zr", "O", "Te", "Te", "Te", "Zr", "Te", "Zr", "Zr", "Zr", "Te", "Te", "Te", "Te", "Zr", "Zr", "Zr", "Zr", "Zr", "Zr", "Te", "Te", "Te", "Te", "Zr", "Zr"], "cartesian_positions_angstrom": [[-2.159, 7.094, -15.626], [0.117, 10.005, -15.406], [-1.599, 4.295, -15.481], [0.691, 7.131, -15.304], [1.209, 4.356, -15.065], [3.499, 7.627, -14.152], [-1.92, 4.886, -13.375], [0.36, 6.948, -13.238], [-3.671, 5.365, -12.672], [-0.058, 5.007, -12.403], [1.647, 7.774, -11.93], [0.429, 9.709, -11.886], [1.386, 3.908, -11.78], [-3.242, 6.239, -10.966], [2.868, 6.493, -10.827], [0.099, 6.346, -10.76], [-1.38, 3.519, -10.365], [1.507, 3.281, -10.096], [-0.019, 9.476, -10.06], [-1.511, 8.421, -9.983], [1.523, 8.465, -9.872], [-0.015, 2.357, -9.711], [-0.09, 0.498, -9.589], [-1.494, 6.578, -9.493], [1.532, 6.52, -9.34], [-0.066, 10.885, -8.922], [-1.521, 4.73, -8.864], [1.532, 4.654, -8.815], [-3.033, 6.745, -8.202], [0.001, 6.748, -8.113], [3.032, 6.733, -8.098], [-3.023, 4.873, -7.439], [-0.01, 4.825, -7.388], [3.033, 4.842, -7.377], [-1.519, 9.046, -7.199], [1.509, 9.079, -7.198], [0.003, 2.939, -7.087], [-3.04, 8.054, -6.819], [3.029, 8.103, -6.798], [0.003, 8.096, -6.78], [-1.526, 5.216, -6.278], [0.014, 11.316, -6.294], [1.513, 5.216, -6.269], [3.03, 7.606, -5.051], [0.001, 7.609, -5.043], [-3.034, 7.598, -5.057], [-1.519, 4.751, -4.484], [0.0, 10.878, -4.484], [1.519, 4.751, -4.484], [-1.519, 9.885, -4.196], [0.0, 3.757, -4.196], [1.519, 9.885, -4.196], [-1.519, 7.976, -3.866], [0.0, 1.848, -3.866], [1.519, 7.976, -3.866], [-1.519, 6.085, -3.178], [0.0, 12.213, -3.178], [1.519, 6.085, -3.178], [3.038, 8.141, -2.462], [0.0, 8.141, -2.462], [-3.038, 8.141, -2.462], [3.038, 6.251, -1.775], [0.0, 6.251, -1.775], [-3.038, 6.251, -1.775], [3.038, 4.341, -1.445], [0.0, 4.341, -1.445], [-3.038, 4.341, -1.445], [-1.519, 3.348, -1.156], [0.0, 9.476, -1.156], [1.519, 3.348, -1.156], [-1.519, 6.604, -0.616], [0.0, 0.476, -0.616], [1.519, 6.604, -0.616], [-1.519, 2.88, 0.616], [0.0, 9.008, 0.616], [1.519, 2.88, 0.616], [-1.519, 6.136, 1.156], [0.0, 0.008, 1.156], [1.519, 6.136, 1.156], [3.038, 5.143, 1.445], [0.0, 5.143, 1.445], [-3.038, 5.143, 1.445], [-1.519, 9.361, 1.775], [0.0, 3.233, 1.775], [1.519, 9.361, 1.775], [-1.519, 7.471, 2.462], [0.0, 1.343, 2.462], [1.519, 7.471, 2.462], [-1.519, 3.399, 3.178], [0.0, 9.527, 3.178], [1.519, 3.399, 3.178], [3.038, 7.636, 3.866], [0.0, 7.636, 3.866], [-3.038, 7.636, 3.866], [3.038, 5.727, 4.196], [0.0, 5.727, 4.196], [-3.038, 5.727, 4.196], [-1.519, 4.734, 4.484], [0.0, 10.861, 4.484], [1.519, 4.734, 4.484], [-1.514, 8.011, 5.05], [-0.001, 1.874, 5.06], [1.517, 8.01, 5.065], [-1.529, 4.294, 6.3], [0.018, 10.429, 6.303], [1.507, 4.278, 6.273], [0.005, 1.388, 6.8], [1.522, 7.536, 6.804], [-1.514, 7.55, 6.79], [3.035, 6.545, 7.186], [-3.024, 6.578, 7.211], [-0.001, 6.585, 7.251], [3.029, 4.624, 7.381], [-0.003, 4.65, 7.397], [-3.03, 4.672, 7.446], [-1.503, 8.882, 8.117], [0.015, 2.734, 8.139], [1.53, 8.836, 8.209], [1.481, 4.808, 8.802], [-1.492, 4.811, 8.876], [0.121, 10.926, 8.92], [-1.482, 2.859, 9.439], [-0.02, 9.079, 9.486], [1.481, 2.923, 9.526], [3.154, 7.107, 9.895], [-2.99, 7.176, 10.029], [1.601, 6.173, 10.012], [-1.466, 6.185, 10.109], [0.073, 7.253, 10.159], [-4.46, 6.109, 10.271], [-1.563, 9.508, 10.572], [-0.045, 3.238, 10.776], [1.816, 9.272, 10.974], [1.59, 5.618, 11.779], [-1.231, 5.616, 11.882], [0.049, 11.456, 11.925], [-1.333, 3.638, 12.253], [3.087, 4.244, 12.393], [0.265, 6.857, 12.873], [-0.879, 8.466, 12.948], [0.482, 2.088, 14.107], [2.496, 5.301, 15.002], [1.524, 8.847, 14.919], [-1.389, 8.541, 15.166], [-0.913, 5.621, 15.114], [-3.788, 5.543, 15.184], [0.703, 9.42, 17.759], [-1.621, 6.34, 17.794], [-4.464, 6.141, 17.892], [-2.16, 9.164, 17.892], [1.12, 6.652, 18.597], [-1.144, 3.584, 18.636], [3.03, 4.956, 20.02], [0.788, 1.901, 20.049], [-0.802, 8.152, 20.451], [-3.104, 5.059, 20.434], [2.138, 8.24, 20.858], [-0.121, 5.214, 20.871], [4.055, 6.561, 22.242], [1.804, 3.52, 22.272], [0.539, 7.12, 23.077], [-1.728, 4.009, 23.024], [-0.015, 9.972, 23.061], [-2.317, 6.842, 22.967]]}, "structure_relaxed_in_r2scan": {"lattice_angstrom": [[4.557, 6.128, 0.0], [-4.557, 6.128, 0.0], [-0.9, 0.41, 41.139]], "species": ["Te", "Te", "Zr", "Zr", "Te", "Te", "O", "O", "Zr", "Zr", "Zr", "O", "O", "O", "O", "O", "Ga", "Ga", "Ga", "O", "O", "O", "Ga", "Ga", "Ga", "O", "O", "O", "O", "O", "O", "Ga", "Ga", "Ga", "O", "O", "O", "Ga", "Ga", "Ga", "O", "O", "O", "O", "O", "O", "Ga", "Ga", "Ga", "O", "O", "O", "Ga", "Ga", "Ga", "O", "O", "O", "O", "O", "O", "Ga", "Ga", "Ga", "O", "O", "O", "Ga", "Ga", "Ga", "O", "O", "O", "O", "O", "O", "Ga", "Ga", "Ga", "O", "O", "O", "Ga", "Ga", "Ga", "O", "O", "O", "O", "O", "O", "Ga", "Ga", "Ga", "O", "O", "O", "Ga", "Ga", "Ga", "O", "O", "O", "O", "O", "O", "Ga", "Ga", "Ga", "O", "O", "O", "Ga", "Ga", "Ga", "O", "O", "O", "O", "O", "O", "Ga", "Ga", "Ga", "O", "O", "Ga", "Ga", "O", "Ga", "O", "O", "O", "O", "O", "O", "Zr", "Zr", "Zr", "O", "Te", "Te", "Te", "Zr", "Te", "Zr", "Zr", "Zr", "Te", "Te", "Te", "Te", "Zr", "Zr", "Zr", "Zr", "Zr", "Zr", "Te", "Te", "Te", "Te", "Zr", "Zr"], "cartesian_positions_angstrom": [[-2.155, 7.079, -15.418], [0.041, 10.042, -15.236], [-1.673, 4.256, -15.403], [0.731, 7.198, -15.267], [1.188, 4.395, -15.073], [3.55, 7.581, -14.165], [-1.875, 4.79, -13.199], [0.429, 6.948, -13.158], [-3.648, 5.378, -12.728], [0.04, 4.994, -12.458], [1.705, 7.861, -11.978], [0.456, 9.733, -11.852], [1.461, 3.93, -11.723], [-3.169, 6.231, -10.892], [2.877, 6.522, -10.808], [0.069, 6.296, -10.709], [-1.363, 3.495, -10.286], [1.524, 3.277, -10.065], [-0.004, 9.471, -10.06], [-1.494, 8.427, -9.903], [1.542, 8.472, -9.855], [0.018, 2.343, -9.656], [-0.088, 0.486, -9.618], [-1.557, 6.538, -9.617], [1.505, 6.526, -9.373], [-0.067, 10.878, -8.895], [-1.525, 4.727, -8.814], [1.539, 4.659, -8.778], [-3.034, 6.741, -8.161], [0.014, 6.745, -8.083], [3.019, 6.738, -8.083], [-3.023, 4.896, -7.435], [-0.014, 4.862, -7.394], [3.029, 4.86, -7.389], [-1.521, 9.069, -7.119], [1.505, 9.1, -7.136], [-0.0, 2.966, -7.028], [-3.045, 8.064, -6.829], [3.029, 8.109, -6.812], [0.0, 8.089, -6.794], [-1.527, 5.233, -6.247], [0.008, 11.329, -6.272], [1.515, 5.226, -6.243], [3.031, 7.629, -5.033], [0.001, 7.631, -5.023], [-3.036, 7.62, -5.037], [-1.519, 4.751, -4.484], [0.0, 10.878, -4.484], [1.519, 4.751, -4.484], [-1.519, 9.885, -4.196], [0.0, 3.757, -4.196], [1.519, 9.885, -4.196], [-1.519, 7.976, -3.866], [0.0, 1.848, -3.866], [1.519, 7.976, -3.866], [-1.519, 6.085, -3.178], [0.0, 12.213, -3.178], [1.519, 6.085, -3.178], [3.038, 8.141, -2.462], [0.0, 8.141, -2.462], [-3.038, 8.141, -2.462], [3.038, 6.251, -1.775], [0.0, 6.251, -1.775], [-3.038, 6.251, -1.775], [3.038, 4.341, -1.445], [0.0, 4.341, -1.445], [-3.038, 4.341, -1.445], [-1.519, 3.348, -1.156], [0.0, 9.476, -1.156], [1.519, 3.348, -1.156], [-1.519, 6.604, -0.616], [0.0, 0.476, -0.616], [1.519, 6.604, -0.616], [-1.519, 2.88, 0.616], [0.0, 9.008, 0.616], [1.519, 2.88, 0.616], [-1.519, 6.136, 1.156], [0.0, 0.008, 1.156], [1.519, 6.136, 1.156], [3.038, 5.143, 1.445], [0.0, 5.143, 1.445], [-3.038, 5.143, 1.445], [-1.519, 9.361, 1.775], [0.0, 3.233, 1.775], [1.519, 9.361, 1.775], [-1.519, 7.471, 2.462], [0.0, 1.343, 2.462], [1.519, 7.471, 2.462], [-1.519, 3.399, 3.178], [0.0, 9.527, 3.178], [1.519, 3.399, 3.178], [3.038, 7.636, 3.866], [0.0, 7.636, 3.866], [-3.038, 7.636, 3.866], [3.038, 5.727, 4.196], [0.0, 5.727, 4.196], [-3.038, 5.727, 4.196], [-1.519, 4.734, 4.484], [0.0, 10.861, 4.484], [1.519, 4.734, 4.484], [-1.514, 7.993, 5.025], [0.001, 1.857, 5.032], [1.521, 7.991, 5.033], [-1.513, 4.28, 6.267], [0.024, 10.42, 6.276], [1.529, 4.277, 6.255], [0.014, 1.384, 6.801], [1.534, 7.535, 6.803], [-1.504, 7.569, 6.806], [3.047, 6.53, 7.119], [-3.011, 6.562, 7.124], [0.01, 6.573, 7.158], [3.055, 4.605, 7.424], [0.013, 4.646, 7.398], [-3.019, 4.659, 7.442], [-1.49, 8.882, 8.115], [0.028, 2.734, 8.104], [1.554, 8.853, 8.148], [1.491, 4.811, 8.785], [-1.48, 4.836, 8.813], [0.108, 10.937, 8.876], [-1.471, 2.848, 9.408], [0.071, 9.116, 9.618], [1.5, 2.926, 9.56], [3.148, 7.093, 9.864], [-2.99, 7.168, 9.974], [1.603, 6.148, 10.046], [-1.46, 6.187, 10.095], [0.081, 7.232, 10.095], [-4.462, 6.112, 10.274], [-1.543, 9.527, 10.572], [-0.08, 3.226, 10.724], [1.753, 9.316, 10.82], [1.601, 5.586, 11.785], [-1.237, 5.58, 11.837], [0.074, 11.419, 11.895], [-1.385, 3.609, 12.249], [3.114, 4.219, 12.459], [0.236, 6.773, 12.911], [-0.923, 8.403, 12.941], [0.411, 2.076, 14.032], [2.418, 5.307, 15.006], [1.447, 8.86, 14.871], [-1.44, 8.517, 15.136], [-0.998, 5.598, 15.111], [-3.843, 5.543, 15.21], [0.668, 9.411, 17.772], [-1.691, 6.324, 17.777], [-4.533, 6.131, 17.926], [-2.199, 9.172, 17.908], [1.054, 6.634, 18.565], [-1.178, 3.578, 18.602], [2.958, 4.966, 20.065], [0.713, 1.907, 20.078], [-0.867, 8.142, 20.441], [-3.154, 5.056, 20.435], [2.088, 8.23, 20.796], [-0.151, 5.19, 20.843], [3.989, 6.564, 22.275], [1.759, 3.519, 22.313], [0.473, 7.129, 23.024], [-1.78, 3.991, 22.987], [-0.055, 9.988, 23.142], [-2.398, 6.825, 23.021]]}}, {"contact_face": "(110)", "contact_strains_percent": [-0.8, -5.6], "area_angstrom2": 55.9, "formula": "Ga49O80Te16Zr20", "electron_barrier_eV": -0.19, "hole_barrier_eV": 4.38, "interface_energy_J_per_m2": -2.25, "k_mesh": [4, 4, 1], "largest_force_eV_per_angstrom": 0.091, "relaxation_settled": true, "thickest_mixed_layer_angstrom": 0.6, "contact_atoms": 36, "contact_atoms_over_3.6_angstrom_from_the_semiconductors": 18, "structure_from_the_learned_potential": {"lattice_angstrom": [[4.557, 6.128, 0.0], [-4.557, 6.128, 0.0], [3.137, -1.665, 41.015]], "species": ["Te", "Zr", "Te", "Te", "Te", "Zr", "O", "O", "Zr", "Zr", "Ga", "O", "O", "O", "O", "O", "Ga", "Ga", "O", "Ga", "O", "O", "Ga", "Ga", "Ga", "O", "O", "O", "O", "O", "O", "Ga", "Ga", "Ga", "O", "O", "O", "Ga", "Ga", "Ga", "O", "O", "O", "O", "O", "O", "Ga", "Ga", "Ga", "O", "O", "O", "Ga", "Ga", "Ga", "O", "O", "O", "O", "O", "O", "Ga", "Ga", "Ga", "O", "O", "O", "Ga", "Ga", "Ga", "O", "O", "O", "O", "O", "O", "Ga", "Ga", "Ga", "O", "O", "O", "Ga", "Ga", "Ga", "O", "O", "O", "O", "O", "O", "Ga", "Ga", "Ga", "O", "O", "O", "Ga", "Ga", "Ga", "O", "O", "O", "O", "O", "O", "Ga", "Ga", "Ga", "O", "O", "O", "Ga", "Ga", "Ga", "O", "O", "O", "O", "O", "O", "Ga", "Ga", "Ga", "O", "Ga", "O", "Ga", "O", "Ga", "O", "O", "O", "O", "O", "Zr", "Zr", "Zr", "Zr", "O", "O", "Te", "Te", "Zr", "Zr", "Te", "Te", "Zr", "Zr", "Te", "Te", "Te", "Te", "Zr", "Zr", "Zr", "Zr", "Zr", "Zr", "Te", "Te", "Zr", "Zr", "Te", "Te"], "cartesian_positions_angstrom": [[0.377, 6.193, -15.233], [-2.484, 5.858, -15.14], [-2.164, 3.035, -15.089], [1.705, 2.608, -14.89], [3.847, 5.738, -13.978], [-0.056, 4.312, -12.972], [-1.944, 5.727, -12.988], [0.071, 8.334, -12.525], [-1.786, 7.782, -12.424], [1.858, 7.357, -12.376], [-3.623, 5.126, -12.078], [-1.432, 3.105, -11.988], [1.487, 3.288, -11.903], [0.567, 5.836, -11.784], [-3.0, 6.573, -10.794], [3.004, 6.425, -10.738], [0.118, 9.676, -10.402], [-1.527, 3.24, -10.134], [-1.376, 8.463, -10.127], [1.539, 3.305, -10.078], [1.45, 8.346, -10.079], [0.01, 2.389, -9.62], [-0.028, 0.488, -9.556], [1.649, 6.568, -9.386], [-1.64, 6.648, -9.372], [-1.519, 4.728, -9.005], [1.52, 4.705, -8.884], [-0.002, 10.868, -8.864], [-0.005, 6.733, -8.255], [-3.049, 6.766, -8.094], [3.05, 6.749, -8.065], [-3.072, 4.842, -7.438], [3.071, 4.84, -7.411], [0.002, 4.834, -7.418], [-1.528, 9.034, -7.277], [1.53, 9.042, -7.28], [-0.002, 2.965, -7.065], [0.005, 8.093, -6.848], [3.038, 8.105, -6.765], [1.514, 1.979, -6.762], [-1.532, 5.181, -6.323], [0.006, 11.296, -6.276], [1.526, 5.192, -6.3], [3.031, 7.596, -5.04], [-0.0, 7.625, -5.097], [-3.032, 7.591, -5.042], [-1.519, 4.751, -4.484], [0.0, 10.878, -4.484], [1.519, 4.751, -4.484], [-1.519, 9.885, -4.196], [0.0, 3.757, -4.196], [1.519, 9.885, -4.196], [-1.519, 7.976, -3.866], [0.0, 1.848, -3.866], [1.519, 7.976, -3.866], [-1.519, 6.085, -3.178], [0.0, 12.213, -3.178], [1.519, 6.085, -3.178], [3.038, 8.141, -2.462], [0.0, 8.141, -2.462], [-3.038, 8.141, -2.462], [3.038, 6.251, -1.775], [0.0, 6.251, -1.775], [-3.038, 6.251, -1.775], [3.038, 4.341, -1.445], [0.0, 4.341, -1.445], [-3.038, 4.341, -1.445], [-1.519, 3.348, -1.156], [0.0, 9.476, -1.156], [1.519, 3.348, -1.156], [-1.519, 6.604, -0.616], [0.0, 0.476, -0.616], [1.519, 6.604, -0.616], [-1.519, 2.88, 0.616], [0.0, 9.008, 0.616], [1.519, 2.88, 0.616], [-1.519, 6.136, 1.156], [0.0, 0.008, 1.156], [1.519, 6.136, 1.156], [3.038, 5.143, 1.445], [0.0, 5.143, 1.445], [-3.038, 5.143, 1.445], [-1.519, 9.361, 1.775], [0.0, 3.233, 1.775], [1.519, 9.361, 1.775], [-1.519, 7.471, 2.462], [0.0, 1.343, 2.462], [1.519, 7.471, 2.462], [-1.519, 3.399, 3.178], [0.0, 9.527, 3.178], [1.519, 3.399, 3.178], [3.038, 7.636, 3.866], [0.0, 7.636, 3.866], [-3.038, 7.636, 3.866], [3.038, 5.727, 4.196], [0.0, 5.727, 4.196], [-3.038, 5.727, 4.196], [-1.519, 4.734, 4.484], [0.0, 10.861, 4.484], [1.519, 4.734, 4.484], [-1.523, 8.004, 5.049], [0.002, 1.856, 5.096], [1.522, 8.011, 5.054], [-1.529, 4.291, 6.303], [0.011, 10.407, 6.263], [1.516, 4.27, 6.284], [-1.517, 7.516, 6.782], [1.517, 7.554, 6.802], [-0.002, 1.402, 6.858], [0.004, 6.543, 7.14], [3.024, 6.561, 7.22], [-3.028, 6.575, 7.287], [3.057, 4.643, 7.369], [-0.008, 4.64, 7.403], [-3.059, 4.626, 7.429], [-1.53, 8.878, 8.095], [1.513, 8.861, 8.161], [-0.021, 2.748, 8.252], [-0.007, 10.912, 8.782], [1.437, 4.79, 8.853], [-1.567, 4.777, 8.922], [1.601, 2.921, 9.383], [-1.588, 2.927, 9.572], [-0.013, 9.074, 9.559], [-0.134, 7.18, 9.788], [1.402, 6.228, 10.0], [2.972, 7.18, 10.048], [-1.64, 6.194, 10.078], [-3.179, 7.299, 10.152], [-0.121, 12.02, 10.311], [-1.578, 9.43, 10.71], [1.419, 9.18, 10.845], [-0.557, 3.131, 11.351], [1.307, 5.635, 11.764], [-1.727, 5.912, 11.893], [3.032, 4.613, 12.327], [2.418, 8.312, 12.433], [-3.322, 7.32, 12.474], [-0.329, 4.663, 12.892], [3.816, 6.747, 12.937], [1.499, 3.19, 12.97], [0.144, 9.584, 14.326], [-2.145, 6.469, 14.926], [4.133, 6.304, 15.196], [1.851, 3.161, 15.193], [1.296, 6.038, 15.032], [-1.06, 3.018, 15.191], [2.075, 5.419, 17.772], [-0.199, 2.338, 17.861], [-1.909, 8.719, 17.934], [0.356, 11.752, 17.929], [1.616, 8.17, 18.658], [-0.649, 5.115, 18.664], [-0.303, 9.86, 20.098], [-2.579, 6.804, 20.079], [3.575, 6.688, 20.463], [1.285, 3.616, 20.501], [0.611, 6.573, 20.904], [-1.695, 3.5, 20.902], [-1.308, 8.233, 22.329], [-3.607, 5.213, 22.317], [2.76, 4.85, 23.031], [0.534, 1.861, 23.122], [2.264, 7.696, 23.046], [-0.105, 4.678, 23.08]]}, "structure_relaxed_in_r2scan": {"lattice_angstrom": [[4.557, 6.128, 0.0], [-4.557, 6.128, 0.0], [3.012, -1.767, 40.89]], "species": ["Te", "Zr", "Te", "Te", "Te", "Zr", "O", "O", "Zr", "Zr", "Ga", "O", "O", "O", "O", "O", "Ga", "Ga", "O", "Ga", "O", "O", "Ga", "Ga", "Ga", "O", "O", "O", "O", "O", "O", "Ga", "Ga", "Ga", "O", "O", "O", "Ga", "Ga", "Ga", "O", "O", "O", "O", "O", "O", "Ga", "Ga", "Ga", "O", "O", "O", "Ga", "Ga", "Ga", "O", "O", "O", "O", "O", "O", "Ga", "Ga", "Ga", "O", "O", "O", "Ga", "Ga", "Ga", "O", "O", "O", "O", "O", "O", "Ga", "Ga", "Ga", "O", "O", "O", "Ga", "Ga", "Ga", "O", "O", "O", "O", "O", "O", "Ga", "Ga", "Ga", "O", "O", "O", "Ga", "Ga", "Ga", "O", "O", "O", "O", "O", "O", "Ga", "Ga", "Ga", "O", "O", "O", "Ga", "Ga", "Ga", "O", "O", "O", "O", "O", "O", "Ga", "Ga", "Ga", "O", "Ga", "O", "Ga", "O", "Ga", "O", "O", "O", "O", "O", "Zr", "Zr", "Zr", "Zr", "O", "O", "Te", "Te", "Zr", "Zr", "Te", "Te", "Zr", "Zr", "Te", "Te", "Te", "Te", "Zr", "Zr", "Zr", "Zr", "Zr", "Zr", "Te", "Te", "Zr", "Zr", "Te", "Te"], "cartesian_positions_angstrom": [[0.547, 6.27, -14.999], [-2.305, 5.929, -15.094], [-1.993, 3.096, -14.951], [1.846, 2.733, -14.851], [3.998, 5.852, -13.938], [-0.042, 4.437, -12.81], [-1.861, 5.768, -12.853], [0.117, 8.404, -12.401], [-1.766, 7.85, -12.441], [1.943, 7.47, -12.371], [-3.559, 5.175, -12.03], [-1.443, 3.19, -11.875], [1.471, 3.332, -11.836], [0.566, 5.933, -11.372], [-3.016, 6.581, -10.709], [3.063, 6.474, -10.774], [0.147, 9.636, -10.451], [-1.525, 3.202, -10.021], [-1.365, 8.468, -10.093], [1.546, 3.253, -10.025], [1.463, 8.343, -10.006], [0.02, 2.368, -9.545], [-0.061, 0.468, -9.525], [1.523, 6.434, -9.631], [-1.635, 6.637, -9.364], [-1.535, 4.707, -8.925], [1.526, 4.664, -8.842], [0.001, 10.852, -8.836], [-0.024, 6.707, -8.241], [-3.028, 6.757, -8.047], [3.003, 6.726, -8.102], [-3.081, 4.841, -7.424], [3.057, 4.861, -7.433], [-0.009, 4.836, -7.404], [-1.526, 9.046, -7.207], [1.524, 9.048, -7.193], [-0.021, 2.962, -7.001], [0.002, 8.065, -6.867], [3.028, 8.051, -6.796], [1.508, 1.981, -6.758], [-1.537, 5.193, -6.287], [-0.008, 11.322, -6.255], [1.516, 5.197, -6.277], [3.031, 7.609, -5.022], [-0.002, 7.637, -5.072], [-3.034, 7.61, -5.012], [-1.519, 4.751, -4.484], [0.0, 10.878, -4.484], [1.519, 4.751, -4.484], [-1.519, 9.885, -4.196], [0.0, 3.757, -4.196], [1.519, 9.885, -4.196], [-1.519, 7.976, -3.866], [0.0, 1.848, -3.866], [1.519, 7.976, -3.866], [-1.519, 6.085, -3.178], [0.0, 12.213, -3.178], [1.519, 6.085, -3.178], [3.038, 8.141, -2.462], [0.0, 8.141, -2.462], [-3.038, 8.141, -2.462], [3.038, 6.251, -1.775], [0.0, 6.251, -1.775], [-3.038, 6.251, -1.775], [3.038, 4.341, -1.445], [0.0, 4.341, -1.445], [-3.038, 4.341, -1.445], [-1.519, 3.348, -1.156], [0.0, 9.476, -1.156], [1.519, 3.348, -1.156], [-1.519, 6.604, -0.616], [0.0, 0.476, -0.616], [1.519, 6.604, -0.616], [-1.519, 2.88, 0.616], [0.0, 9.008, 0.616], [1.519, 2.88, 0.616], [-1.519, 6.136, 1.156], [0.0, 0.008, 1.156], [1.519, 6.136, 1.156], [3.038, 5.143, 1.445], [0.0, 5.143, 1.445], [-3.038, 5.143, 1.445], [-1.519, 9.361, 1.775], [0.0, 3.233, 1.775], [1.519, 9.361, 1.775], [-1.519, 7.471, 2.462], [0.0, 1.343, 2.462], [1.519, 7.471, 2.462], [-1.519, 3.399, 3.178], [0.0, 9.527, 3.178], [1.519, 3.399, 3.178], [3.038, 7.636, 3.866], [0.0, 7.636, 3.866], [-3.038, 7.636, 3.866], [3.038, 5.727, 4.196], [0.0, 5.727, 4.196], [-3.038, 5.727, 4.196], [-1.519, 4.734, 4.484], [0.0, 10.861, 4.484], [1.519, 4.734, 4.484], [-1.526, 7.986, 5.028], [-0.004, 1.846, 5.064], [1.52, 7.993, 5.025], [-1.534, 4.285, 6.275], [-0.012, 10.379, 6.237], [1.502, 4.274, 6.264], [-1.536, 7.528, 6.795], [1.504, 7.544, 6.796], [-0.021, 1.409, 6.855], [-0.013, 6.539, 7.076], [3.013, 6.546, 7.158], [-3.053, 6.559, 7.192], [3.04, 4.616, 7.394], [-0.02, 4.638, 7.414], [-3.076, 4.617, 7.419], [-1.585, 8.864, 8.1], [1.515, 8.863, 8.113], [-0.028, 2.75, 8.21], [-0.02, 10.906, 8.743], [1.436, 4.793, 8.827], [-1.583, 4.814, 8.859], [1.55, 2.923, 9.475], [-1.586, 2.944, 9.538], [-0.026, 9.08, 9.588], [-0.116, 7.168, 9.75], [1.428, 6.234, 10.0], [3.001, 7.179, 10.019], [-1.627, 6.196, 10.088], [-3.184, 7.255, 10.153], [-0.089, 12.039, 10.316], [-1.562, 9.43, 10.692], [1.445, 9.177, 10.784], [-0.485, 3.252, 11.14], [1.352, 5.567, 11.709], [-1.63, 5.899, 11.896], [3.065, 4.619, 12.354], [2.573, 8.373, 12.368], [-3.15, 7.234, 12.667], [-0.247, 4.621, 12.841], [3.888, 6.742, 12.869], [1.539, 3.159, 12.944], [0.213, 9.564, 14.294], [-2.013, 6.407, 15.067], [4.236, 6.342, 15.13], [1.902, 3.121, 15.176], [1.393, 5.99, 14.998], [-1.004, 3.005, 15.187], [2.123, 5.424, 17.75], [-0.149, 2.352, 17.868], [-1.859, 8.726, 17.957], [0.401, 11.754, 17.926], [1.668, 8.172, 18.631], [-0.595, 5.117, 18.643], [-0.219, 9.856, 20.115], [-2.519, 6.788, 20.071], [3.621, 6.68, 20.463], [1.343, 3.629, 20.515], [0.655, 6.58, 20.86], [-1.658, 3.504, 20.869], [-1.242, 8.228, 22.328], [-3.542, 5.206, 22.34], [2.822, 4.82, 23.104], [0.612, 1.877, 23.168], [2.324, 7.692, 23.048], [-0.037, 4.691, 23.047]]}}], "notes_on_the_results": {"notes": ["in cells 1 and 2 one or more of the contact's atoms have at least four O neighbours, as in their oxide, which the mixed layer's thickness can miss; the barrier is that of this reacted interface", "in cells 1 and 2 the two interfaces together hold much more O than the semiconductor's formula gives, as the search could add and remove atoms; a real contact with less O to draw on could have another barrier", "at electron barriers under 0.31 eV the Fermi level is inside r²SCAN's own conduction band, whose electrons may hold the barrier up", "a negative interface energy may mean that the two crystals gain by reacting, or may come from where a free chemical potential was put in its range. The barrier is that of the arrangements found, and another search could give a different one", "the search could add or remove atoms at the chemical potentials given, as if from a reservoir, and the interface energy includes what that gained; had the two crystals been their only source, with pure elements left over, the same cells would give −0.68 J/m², or less if those elements reacted in turn", "the valence edge is the highest level on the k-mesh, without spin–orbit coupling, so the gap and the hole barrier may be a little over this method's converged values"]}, "run_times": ["structure search with the learned potential PET-MAD, 2 runs (164 to 165 atoms): 894 to 1,028 s each on 16 vCPUs (AMD EPYC).", "r²SCAN relaxation, 2 runs (164 to 165 atoms): 251 to 378 s each on 16 vCPUs (Intel Xeon).", "r²SCAN single point (164 atoms): 1,259 s on 16 vCPUs (Intel Xeon).", "r²SCAN single point (165 atoms): 226 s on 16 vCPUs (Intel Xeon)."]}